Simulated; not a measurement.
{"formula": "MnMoO4", "space_group": "C2/m", "property": "relaxed structure and ground state", "method": {"name": "MS2", "program": "VASP 6.6.1", "in_general": "The crystal is relaxed with density functional theory in VASP, a plane-wave PAW code, using MS2, a meta-GGA functional, with spin. DFT starts from a learned potential's guess (PET-MAD or PET-OMat) where that lies near the starting structure, and from the starting structure too where the guess goes far. A few collinear magnetic orders are tried wherever a moment survives, and the relaxation keeps the starting symmetry unless such an order lowers it. All this is at 0 K, for perfectly ordered crystals, without zero-point energy, spin–orbit coupling, a Hubbard U or long-range dispersion forces. VASP gives the energies, forces and stresses, and our own optimiser moves the atoms and the cell, with the stress corrected for the finite cutoff. In our tests, runs on one structure settled in states up to 0.17 eV per atom apart, and volumes were up to 8% too small."}, "structure": {"cell": {"a": 10.463, "b": 9.47, "c": 7.133, "beta": 106.72}, "sites": [["Mn", "4g", 0, 0.1839, 0], ["Mn", "4i", 0.206, 0, 0.3633], ["Mo", "4h", 0, 0.2497, 0.5], ["Mo", "4i", 0.2692, 0, 0.9059], ["O", "4i", 0.1415, 0, 0.0383], ["O", "4i", 0.1984, 0, 0.6496], ["O", "8j", 0.0423, 0.1525, 0.3073], ["O", "8j", 0.1356, 0.3467, 0.029], ["O", "8j", 0.1394, 0.3543, 0.608]], "relaxed_in": "MS2", "starting_structure": "a measured one from the Crystallography Open Database", "before_relaxation": {"space_group": "C2/m", "cell": {"a": 10.469, "b": 9.516, "c": 7.143, "beta": 106.28}, "sites": [["Mn", "4g", 0, 0.183, 0], ["Mn", "4i", 0.2047, 0, 0.3613], ["Mo", "4h", 0, 0.2516, 0.5], ["Mo", "4i", 0.2707, 0, 0.905], ["O", "4i", 0.1413, 0, 0.0365], ["O", "4i", 0.2029, 0, 0.6534], ["O", "8j", 0.0416, 0.1545, 0.3096], ["O", "8j", 0.1355, 0.3496, 0.0302], ["O", "8j", 0.1369, 0.3548, 0.6083]]}}, "values": {"volume_Å3_per_atom": 14.1, "density_g_per_cm3": 4.22, "formation_energy_eV_per_atom": -1.907, "band_gap_eV": 1.62, "least_direct_gap_eV": 1.62, "magnetic_order": "antiferromagnetic", "net_spin_moment_μB_per_formula_unit": 0.0, "largest_atomic_spin_moment_μB": 4.02}, "measured": ["Measured at an unlisted temperature: a = 10.469 Å, b = 9.516 Å, c = 7.143 Å and β = 106.28° (Abrahams and Reddy, Journal of Chemical Physics 43, 2533, 1965; COD 1527061). The relaxed volume is 0.9% smaller. In the measured cell, the relaxed fractional coordinates put every atom within 0.05 Å of its measured place."], "notes_on_the_results": {"notes": ["Relaxed MnMoO₄: space group C2/m, 24 atoms in the primitive cell, 14.10 Å³ per atom, 4.22 g/cm³", "Neighbours: Mn1 and Mn2 have 6 O at 2.07 to 2.25 Å [MnO₆ octahedron, angles 79 to 99°]. Mo1 and Mo2 have 4 O at 1.75 to 1.84 Å [MoO₄ tetrahedron, angles 106 to 119°]. O1 has 1 Mo at 1.84 Å and 3 Mn (1 at 2.22 and 2 at 2.25 Å). O2, O4 and O5 have 1 Mo at 1.75 to 1.76 Å and 1 Mn at 2.07 to 2.09 Å (Mo–O–Mn 154 to 166°). O3 has 1 Mo at 1.81 Å and 2 Mn at 2.13 and 2.19 Å. The shortest Mn–Mn distance is 3.34 Å and Mn–Mo 3.51 Å.", "Formation energy: −1.907 eV per atom, from antiferromagnetic distorted δ-Mn (space group I4/mmm, not its usual form), bcc Mo (space group Im-3m) and O₂ molecules.", "Magnetism: antiferromagnetic, with no net moment. Spins are opposed in half of the Mn1–Mn2 pairs at 3.34 Å and in all of the Mn1–Mn1 pairs at 3.48 Å. The spins form (1 1 −1) layers 1.9 to 3.6 Å apart, two up and two down. The moments within atomic spheres, whose radii are about 0.4 of each atom's shortest bond and so grow with it, are Mn1 ±4.02, Mn2 ±4.02, Mo2 ±0.05 μB.", "This is the lowest state found from 14 collinear starts. On the structure relaxed from parallel spins, rougher runs with fewer k-points give the states these energies in meV per Mn, by the share of pairs that are opposed: this order (half of Mn1–Mn2 at 3.34 Å, half of Mn2–Mn2 at 5.10 Å, none at 5.22 Å and all of Mn1–Mn2 at 5.45 Å), −14.7; all of Mn1–Mn2 at 3.34 Å, half of Mn2–Mn2 at 5.10 Å, all at 5.22 Å and half of Mn1–Mn2 at 5.45 Å, −14.2; half of Mn1–Mn2 at 3.34 Å, half of Mn2–Mn2 at 5.10 Å, none at 5.22 Å and none of Mn1–Mn2 at 5.45 Å, −14.1; parallel, 0. With the full k-points, and relaxed only where that promised a gain, this state lies 10.9 meV per Mn below parallel spins. Relaxing this order promised next to no gain, so its structure is the one to which the parallel start relaxed. The list leaves out further states, from −13.0 up.", "Band gap (MS2): 1.62 eV, direct. That is in the zone of the magnetic cell, which is twice as large as the crystal's primitive cell and folds its bands."]}, "run_times": {"this_calculation": ["The learned potential PET-OMat, first guess at the structure, which DFT may not use (24 atoms): 8 s on 4 vCPUs (AMD EPYC).", "VASP, MS2 single point, 15 runs (spin-polarised): from 4.1 min (24 atoms, 12 k-points, light settings) to 19 min (24 atoms, 96 k-points) on 16 vCPUs, summing to 3.3 h.", "VASP, MS2 single point, 5 runs (24 atoms, spin-polarised, light settings): from 10 min (12 k-points) to 15 min (16 k-points) on 4 vCPUs (AMD EPYC), summing to 57 min.", "VASP, MS2 single point, 2 runs (48 atoms, spin-polarised): 2.5 h (48 k-points) and 3.7 h (40 k-points) on 32 vCPUs (AMD EPYC).", "The learned potential PET-OMat, finite-difference Hessian to precondition DFT's relaxation (24 atoms): 12 s on 4 vCPUs (AMD EPYC).", "VASP, MS2 relaxation (24 atoms, 18 k-points, spin-polarised, 5 steps): 30 min on 16 vCPUs (Intel Xeon).", "VASP, MS2 single point with band energies (48 atoms, 48 k-points, bands at 157 k-points, spin-polarised): 6.3 h on 32 vCPUs (AMD EPYC).", "Together these used 464 vCPU-hours."]}}